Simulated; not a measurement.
{"formula": "Cu2BeSiSe4", "space_group": "I-42m", "property": "band gap", "method": {"name": "HSE06, without phonons or spin–orbit coupling, but for the values that name the coupling", "program": "dft", "known_error": "In our tests on 80 compounds of Cu or Ag, HSE06 missed the measured gap by 0.35 eV on average, and was usually too narrow."}, "notes": ["Coordinates of k are in the reciprocal axes of the conventional cell.", "The remaining notes are on the crystal's structure and ground state.", "Another structure of this formula, one from our own calculations in space group I-4, lies 34 meV per atom below the crystal."], "values": {"band_gap_eV": 1.71, "gap_type": "indirect", "valence_top_at": "Γ", "conduction_bottom_at": "zone-boundary point k = (0.5, 0.5, 0)", "least_direct_gap_eV": 1.75, "least_direct_gap_at": "Γ", "band_gap_with_spin_orbit_eV": 1.66}, "structure": {"cell": {"a": 5.312, "c": 11.176}, "sites": [["Cu", "4d", 0, 0.5, 0.25], ["Be", "2a", 0, 0, 0], ["Si", "2b", 0, 0, 0.5], ["Se", "8i", 0.247, 0.247, 0.1187]], "relaxed_in": "r²SCAN", "starting_structure": "a calculated one, made by putting other elements into a structure from the Materials Project or the Crystallography Open Database and relaxing it with the learned potential PET-OMat"}, "ground_state": {"method": "r²SCAN", "program": "dft", "energy_above_hull_meV_per_atom": 37, "band_gap_eV": 1.0, "magnetic_order": "none"}, "notes_on_the_results": {"notes": ["The gap with spin–orbit coupling is HSE06's, less the 0.05 eV that the coupling takes from the gap in r²SCAN on this structure."]}, "run_times": {"this_property": ["HSE06 single point with band energies (8 atoms, 5×5×5 k-mesh, bands at 5 k-points): 23 s on 16 vCPUs (AMD EPYC).", "r²SCAN+SOC single point with band energies (8 atoms, 75 k-points, with a search for the band edges over many further k-points): 24 s on 16 vCPUs (AMD EPYC).", "Together these used 13 vCPU-minutes.", "Of these, the runs added for a study of the band edges with spin–orbit coupling (methods run: r²SCAN+SOC) used 6.4 vCPU-minutes.", "A calculation may also rest on runs that weren't added for it."]}}